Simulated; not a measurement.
{"formula": "AgCuHgSnS4", "space_group": "I-4", "property": "quasiparticle band gap", "method": {"name": "G₀W₀ from HSE06 with the DFT code's correction for the incomplete basis, without phonons or spin–orbit coupling", "program": "The DFT code, with the basis correction from", "known_error": "In our tests on 40 compounds of Cu, G₀W₀ from HSE06 with the basis correction and the self-energy's diagonal alone missed 27 measured band gaps by 0.2 eV on average (by 5% in the median) and by 0.9 at worst, and was too wide in 20 and too narrow in 7. It lay from 0.15 eV above to 0.96 eV above the 13 measured optical gaps, which excitons can lower, and differed from them by 14% in the median. Spin–orbit coupling was included in 1 of those tests."}, "notes": ["Spin–orbit coupling on Hg and Sn can narrow the gap by tenths of an eV or more where their p or d states form a band edge, above all a degenerate one.", "The remaining notes are on the crystal's structure and ground state.", "r²SCAN puts Cu's and Ag's filled d levels too high, so such a compound's gap is typically 0.6 to 1.1 eV too narrow, and can close."], "values": {"band_gap_eV": 0.97, "gap_type": "direct", "valence_top_at": "Γ", "conduction_bottom_at": "Γ", "least_direct_gap_eV": 0.97, "numerical_error_eV": 0.25, "quasiparticle_weight_at_valence_top": 0.73, "quasiparticle_weight_at_conduction_bottom": 0.77, "gap_between_the_same_states_in_HSE06_eV": 0.74, "gap_between_the_same_states_with_bare_exchange_eV": 7.2, "band_gap_with_spin_orbit_eV": null}, "structure": {"cell": {"a": 5.737, "c": 11.142}, "sites": [["Ag", "2a", 0, 0, 0], ["Cu", "2b", 0, 0, 0.5], ["Hg", "2c", 0, 0.5, 0.25], ["Sn", "2d", 0, 0.5, 0.75], ["S", "8g", 0.2199, 0.2426, 0.6176]], "relaxed_in": "r²SCAN", "starting_structure": "a calculated one from the Open Quantum Materials Database"}, "ground_state": {"method": "r²SCAN", "program": "dft", "energy_above_hull_meV_per_atom": 2, "band_gap_eV": 0.0, "band_gap_with_spin_orbit_eV": 0.0, "magnetic_order": "none"}, "notes_on_the_results": {"notes": ["On 75 k-points, with the screening and the empty bands cut off at 100 eV, G₀W₀'s gap is an unconverged 0.58 eV between the final edge states. Extrapolating the mesh, from 32 and 75 points, changes that by +0.06 eV. The DFT code's own correction for the incomplete basis, taken from two further runs on that finer mesh, one without it and one with it and with the program's own choice of bands and screening cutoff, changes it by +0.34 eV. The numerical error is about ±0.25 eV, mostly from the basis. The basis's share of that error isn't measured for this crystal, but is taken as 40% of the correction, and at least 0.25 eV.", "The compact d levels of Ag and Cu converge very slowly with the basis in GW, so where they form a band edge, the gap rests on the DFT code's correction for that basis, and may be off by a few tenths of an eV.", "The gap with spin–orbit coupling isn't given. The coupling's effect is taken from r²SCAN's band edges, and without a hybrid the crystal has hardly any gap.", "As is usual, this G₀W₀ takes only the self-energy's diagonal, and linearises the quasiparticle equation. The weights Z are from the runs without the basis correction.", "The DFT code gives the quasiparticle levels and their correction for the basis, and our own scripts extrapolate them in k-points and interpolate them onto a denser mesh of k-points."]}, "run_times": {"this_property": ["G₀W₀@HSE06 quasiparticle energies with their ground state, 2 runs (8 atoms, 464 bands, 100 eV screening cutoff): 39 s (32 k-points) and 65 s (75 k-points) on 16 vCPUs (AMD EPYC).", "r²SCAN single point with band energies (8 atoms, 245 k-points, bands at 12 k-points): 15 s on 4 vCPUs (AMD EPYC).", "G₀W₀@HSE06 quasiparticle energies without the basis correction, with their ground state (8 atoms, 75 k-points, 464 bands, 100 eV screening cutoff): 3.0 min on 4 vCPUs (Intel Xeon).", "G₀W₀@HSE06 quasiparticle energies with the basis correction, with their ground state (8 atoms, 75 k-points, 288 bands, 100 eV screening cutoff): 2.5 min on 4 vCPUs (Intel Xeon).", "Together these used 51 vCPU-minutes."]}}